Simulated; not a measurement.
{"formula": "Cs3I2Cl", "space_group": "P-3m1", "property": "relaxed structure and formation energy", "method": {"name": "r²SCAN+rVV10", "program": "dft"}, "notes": ["A learned potential took the relaxation's first steps, and DFT finished it. No distortion of lower symmetry was looked for, except any that an order of spins or orbitals brings, so the crystal may be unstable against one.", "The values with spin–orbit coupling rest on a further run, with no atom moved. All the others leave it out.", "The hull is built from a list of measured and predicted phases of these elements, in the same method. Most of those were relaxed by a learned potential and then loosely by DFT, which in a few left the potential's cell as it was.", "A label such as Cs1 counts that element's sites, in the structure's order.", "The formation energy is relative to bcc Cs, solid I₂ and Cl₂ molecules.", "Our list of phases has no other structure of this formula, so none was compared.", "The gap of a halide in r²SCAN+rVV10 is typically 25 to 35% too narrow, by our tests.", "With spin–orbit coupling a gap in r²SCAN+rVV10 is usually too narrow, so it needn't be nearer the real one than the gap without."], "values": {"formation_energy_eV_per_atom": -1.933, "energy_above_hull_meV_per_atom": 49, "cohesive_energy_eV_per_atom": 3.03, "band_gap_eV": 4.46, "gap_is_direct": true, "least_direct_gap_eV": 4.46, "density_g_per_cm3": 3.75, "volume_Å3_per_atom": 50.81, "magnetic_order": "none", "formation_energy_with_spin_orbit_eV_per_atom": -1.925, "band_gap_with_spin_orbit_eV": 4.16, "least_direct_gap_with_spin_orbit_eV": 4.16, "dimensions_of_bonding": 3, "is_polar": false, "nearest_neighbours_Å": {"Cs–Cl": 3.51, "Cs–I": 3.81}, "neighbours": {"Cs1": "6 I at 3.81 Å [CsI₆ octahedron, angles 87 to 93°]", "Cs2": "3 Cl at 3.51 Å and 3 I at 3.81 Å [CsCl₃I₃ octahedron, angles 87 to 97°]", "I": "6 Cs at 3.81 Å", "Cl": "6 Cs at 3.51 Å"}, "lowest_mixture_of_other_formulas": [{"formula": "CsI", "space_group": "Pm-3m", "share_of_atoms": 0.667, "formation_energy_eV_per_atom": -1.802, "structure_is_from": "the Materials Project"}, {"formula": "CsCl", "space_group": "Pm-3m", "share_of_atoms": 0.333, "formation_energy_eV_per_atom": -2.341, "structure_is_from": "the Materials Project"}], "energy_above_that_mixture_meV_per_atom": 49}, "structure": {"cell": {"a": 5.241, "c": 12.817}, "sites": [["Cs", "1a", 0, 0, 0], ["Cs", "2d", "1/3", "2/3", 0.3613], ["I", "2d", "1/3", "2/3", 0.819], ["Cl", "1b", 0, 0, 0.5]], "relaxed_in": "r²SCAN+rVV10", "before_relaxation": {"source": "a calculated one from the Open Quantum Materials Database", "space_group": "P-3m1", "cell": {"a": 5.298, "c": 13.294}, "sites": [["Cs", "1a", 0, 0, 0], ["Cs", "2d", "1/3", "2/3", 0.3581], ["I", "2d", "1/3", "2/3", 0.821], ["Cl", "1b", 0, 0, 0.5]]}}, "notes_on_the_results": {"notes": ["The relaxed crystal is itself among the listed phases, one from OQMD.", "No moments survive from a start with parallel spins.", "The band gap is direct, at Γ."], "on_the_method": {"known_error": "On compounds with a large volume per atom in our tests, it missed measured formation enthalpies by 0.06 eV per atom and volumes by 1.7% on average. Its competing phases and elements may have used any of our builds. Put on one zero, their energies agreed within 0.13 meV per atom in nine of ten, but about one magnetic run in fifty ended in another state."}}, "run_times": {"relaxation_and_ground_state": ["The learned potential PET-MAD, first guess at the structure, which DFT may not use (6 atoms): 9 s on 4 vCPUs (Intel Xeon).", "r²SCAN+rVV10 single point, 2 runs (6 atoms, 36 k-points): 9 s and 11 s (spin-polarised) on 4 vCPUs (Intel Xeon).", "r²SCAN+rVV10 relaxation (6 atoms, 36 k-points, 7 steps): 19 s on 4 vCPUs (Intel Xeon).", "r²SCAN+rVV10 relaxation (6 atoms, 144 k-points, 3 steps): 7 s on 16 vCPUs (AMD EPYC).", "r²SCAN+rVV10 single point with band energies, 2 runs (6 atoms, 36 k-points): 9 s (bands at 3 k-points) and 19 s (bands at 51 k-points) on 4 vCPUs (Intel Xeon).", "r²SCAN+rVV10+SOC single point with band energies, 2 runs (6 atoms, 36 k-points): 4 s (bands at 8 k-points) and 4 s (with a search for the band edges over many further k-points) on 16 vCPUs (AMD EPYC).", "Together these used 9.1 vCPU-minutes."]}}